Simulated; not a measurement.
{"formula": "Ce3Pu2TaN6", "space_group": "C2/m", "property": "relaxed structure and formation energy", "method": {"name": "r²SCAN", "program": "dft", "known_error": "On compounds of Pa to Cm in our tests, with or without rVV10, it missed over 50 measured formation enthalpies by 0.07 to 0.08 eV per atom and 147 volumes by 2.2% on average."}, "notes": ["A learned potential took the relaxation's first steps, and DFT finished it. No distortion of lower symmetry was looked for, except any that an order of spins or orbitals brings, so the crystal may be unstable against one.", "The values with spin–orbit coupling rest on a further run, with no atom moved and the spins started along c. All the others leave it out. With Pa to Cm we haven't tested the coupling's effect on the formation energy against measurement, and it can differ much between functionals and between programs.", "The hull is built from a list of measured and predicted phases of these elements, in the same method. Most of those were relaxed by a learned potential and then loosely by DFT, which in a few left the potential's cell as it was.", "In our tests the cohesive energies of 22 transition metals missed by 0.4 eV per atom on average, and a compound carries its elements' errors in proportion.", "In our tests the cohesive energies of Th to Cm missed by up to 1 eV per atom.", "The density takes Pu's mass number as 244.", "The states at the Fermi level are averaged over about 0.1 eV.", "A label such as Ce1 counts that element's sites, in the structure's order.", "Our list of phases has no other structure of this formula, so none was compared.", "r²SCAN leaves the 4f electron of trivalent Ce at the Fermi level, which can make an insulator a metal. A partly filled 4f shell has several states in r²SCAN, and a calculation can end in one that is up to 0.1 eV per atom above the lowest.", "A partly filled 5f shell has several states in r²SCAN, and a calculation can end in one that is up to 0.1 eV per atom above the lowest, with another gap and another ranking of the magnetic orders. In our tests, r²SCAN's volumes for metals with moments on plutonium ran from 6% too small to 10% too large.", "The moments on plutonium are the spins alone, without the orbital moment, which opposes the spin and is usually as large or larger. The real moments on plutonium, and their order, may be quite different, and in many such metals they vanish. With five 5f electrons plutonium's real moment is about 1 μB at most, and with six it is zero, so a larger spin here doesn't mean a larger real moment.", "Plutonium has no stable isotope, so this crystal is radioactive.", "DFT can miss strong correlation in the 5f bands of plutonium, so the real states at the Fermi level may be quite different.", "r²SCAN can give a metal moments that are too large, or that the real one lacks, and can choose the wrong order."], "structure": {"cell": {"a": 5.97, "b": 10.311, "c": 6.004, "beta": 109.51}, "sites": [["Ce", "2a", 0, 0, 0], ["Ce", "4g", 0, 0.3322, 0], ["Pu", "4h", 0, 0.167, 0.5], ["Ta", "2d", 0, 0.5, 0.5], ["N", "4i", 0.2717, 0, 0.7283], ["N", "8j", 0.2245, 0.3489, 0.7204]], "relaxed_in": "r²SCAN", "before_relaxation": {"source": "a calculated one from the Alexandria database", "space_group": "C2/m", "cell": {"a": 5.944, "b": 10.282, "c": 6, "beta": 109.19}, "sites": [["Ce", "2a", 0, 0, 0], ["Ce", "4g", 0, 0.3324, 0], ["Pu", "4h", 0, 0.1663, 0.5], ["Ta", "2d", 0, 0.5, 0.5], ["N", "4i", 0.2649, 0, 0.7257], ["N", "8j", 0.2283, 0.3446, 0.7203]]}}, "values": {"formation_energy_eV_per_atom": -1.597, "energy_above_hull_meV_per_atom": 27, "cohesive_energy_eV_per_atom": 6.19, "band_gap_eV": 0.0, "states_at_fermi_level_per_eV_per_atom": 0.67, "unenhanced_sommerfeld_coefficient_mJ_per_K2_per_mol_of_atoms": 1.58, "density_g_per_cm3": 11.19, "volume_Å3_per_atom": 14.51, "magnetic_order": "ferrimagnetic", "kind_of_order_is_decided_in_this_method": true, "net_moment_μB_per_formula_unit": 0.28, "formation_energy_with_spin_orbit_eV_per_atom": -1.611, "band_gap_with_spin_orbit_eV": 0.0, "states_at_fermi_level_with_spin_orbit_per_eV_per_atom": 0.72, "dimensions_of_bonding": 3, "is_polar": false, "nearest_neighbours_Å": {"Ta–N": 2.19, "Pu–N": 2.43, "Ce–N": 2.45}, "neighbours": {"Ce1": "6 N (4 at 2.47 and 2 at 2.66 Å), 6 Ce (2 at 3.43 and 4 at 3.45 Å), 2 Ta at 3.45 Å and 4 Pu at 3.46 Å [CeN₆ octahedron, angles 78 to 102°]", "Ce2": "6 N (2 at 2.45, 2 at 2.48 and 2 at 2.68 Å), 6 Ce (3 at 3.43, 2 at 3.45 and 1 at 3.46 Å), 4 Pu at 3.45 Å and 2 Ta at 3.46 Å [CeN₆ octahedron, angles 79 to 97°]", "Pu": "6 N (2 at 2.43, 2 at 2.44 and 2 at 2.45 Å), 3 Ta (1 at 3.43 and 2 at 3.45 Å), 3 Pu at 3.44 Å and 6 Ce (4 at 3.45 and 2 at 3.46 Å) [PuN₆ octahedron, angles 79 to 96°]", "Ta": "6 N (4 at 2.19 and 2 at 2.23 Å), 6 Pu (2 at 3.43 and 4 at 3.45 Å) and 6 Ce (2 at 3.45 and 4 at 3.46 Å) [TaN₆ octahedron]", "N1": "1 Ta at 2.23 Å, 2 Pu at 2.45 Å and 3 Ce (2 at 2.45 and 1 at 2.66 Å)", "N2": "1 Ta at 2.19 Å, 2 Pu at 2.43 and 2.44 Å and 3 Ce (1 at 2.47, 1 at 2.48 and 1 at 2.68 Å)"}, "lowest_mixture_of_other_formulas": [{"formula": "CePuN2", "space_group": "R-3m", "share_of_atoms": 0.667, "formation_energy_eV_per_atom": -1.648, "structure_is_by_analogy": true}, {"formula": "CeTaN2", "space_group": "Pnma", "share_of_atoms": 0.333, "formation_energy_eV_per_atom": -1.575, "structure_is_by_analogy": true}], "energy_above_that_mixture_meV_per_atom": 27}, "notes_on_the_results": {"notes": ["Through its 6 N, each Ce shares edges with 6 Ce, 4 Pu and 2 Ta, and corners with 4 Pu and 2 Ta. Through its 6 N, Pu shares edges with 6 Ce, 3 Pu and 3 Ta, and corners with 6 Ce. Through its 6 N, Ta shares edges with 6 Ce and 6 Pu, and corners with 6 Ce.", "The formation energy is relative to fcc Ce, distorted δ-Pu (not its usual form, antiferromagnetic in r²SCAN, unlike the real metal), bcc Ta and N₂ molecules."]}, "run_times": {"relaxation_and_ground_state": ["The learned potential PET-OMat, first guess at the structure, which DFT may not use (12 atoms): 8 s on 4 vCPUs (AMD EPYC).", "r²SCAN single point (12 atoms, 4×4×4 k-mesh, spin-polarised): 3.2 min on 4 vCPUs (Intel Xeon).", "r²SCAN single point, 19 runs (spin-polarised): from 35 s (24 atoms, 147 k-points, light settings) to 19 min (24 atoms, 360 k-points) on 16 vCPUs, summing to 66 min.", "r²SCAN single point (24 atoms, 360 k-points, spin-polarised): 22 min on 32 vCPUs (Intel Xeon).", "r²SCAN relaxation, 6 runs (spin-polarised): from 8.8 min (12 atoms, 240 k-points, 11 steps) to 38 min (24 atoms, 120 k-points, 7 steps) on 16 vCPUs (Intel Xeon), summing to 2.4 h.", "r²SCAN single point with band energies (24 atoms, 360 k-points, bands at 216 k-points, spin-polarised): 18 min on 32 vCPUs (Intel Xeon).", "r²SCAN single point with density of states (24 atoms, 60 k-points, 480-point k-mesh for the density of states, spin-polarised): 3.1 min on 16 vCPUs (Intel Xeon).", "r²SCAN+SOC single point with density of states (24 atoms, 60 k-points, 480-point k-mesh for the density of states): 54 min on 16 vCPUs (Intel Xeon).", "Together these used 93 vCPU-hours."]}}